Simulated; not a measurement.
{"formula": "RbCuSe4", "space_group": "P2_12_12_1", "property": "band gap under pressure", "method": {"name": "r²SCAN+rVV10, from cells of slightly less and more volume with the shape and atoms relaxed, at 0 K", "program": "dft", "known_error": "In our tests of r²SCAN on nine mostly stiff crystals without moments, the gap's dE/d ln V was on average 1.0 eV from the measured one and its dE/dP 7 meV per GPa, though a soft crystal's error per GPa can be many times that."}, "notes": ["The remaining notes are on the crystal's structure and ground state.", "r²SCAN+rVV10 puts Cu's and Ag's filled d levels too high, so such a compound's gap is typically 0.6 to 1.1 eV too narrow, and can close."], "caution": "Some of these results are doubtful; see the notes after them.", "structure": {"cell": {"a": 5.505, "b": 8.757, "c": 13.198}, "sites": [["Rb", "4a", 0.177, 0.0567, 0.3368], ["Cu", "4a", 0.0282, 0.1394, 0.0675], ["Se", "4a", 0.083, 0.5855, 0.928], ["Se", "4a", 0.142, 0.6905, 0.5986], ["Se", "4a", 0.1567, 0.3597, 0.8285], ["Se", "4a", 0.1605, 0.8817, 0.1003]], "relaxed_in": "r²SCAN+rVV10", "starting_structure": "a calculated one from the Materials Project"}, "values": {"gap_slope_with_pressure_meV_per_GPa": null, "gap_slope_with_log_volume_eV": null, "least_direct_gap_slope_with_log_volume_eV": null, "hydrostatic_bulk_modulus_GPa": 19.8}, "ground_state": {"method": "r²SCAN+rVV10", "program": "dft", "energy_above_hull_meV_per_atom": 0, "band_gap_eV": 1.2, "magnetic_order": "none"}, "notes_on_the_results": {"notes": ["With 2% less and more volume (steps of 0.02 in ln V), and the shape and atoms relaxed, the pressure changes by +0.43 and −0.36 GPa, which is a bulk modulus of 19.8 GPa. Each 1% of volume changes a by 0.15%, b by 0.40% and c by 0.45%.", "The r²SCAN+rVV10 gap changes by −19 meV when squeezed and by +7 meV when stretched. Those make no single slope. The squeezed side alone gives a dE/d ln V of 0.97 eV and the stretched side 0.35, and neither counts as a result.", "The least direct gap changes by −20 meV when squeezed and by +11 meV when stretched. Those make no single slope. The squeezed side alone gives a dE/d ln V of 0.99 eV and the stretched side 0.54, and neither counts as a result."]}, "run_times": {"this_property": ["r²SCAN+rVV10 relaxation in a fixed cell, 8 runs (24 atoms, 60 k-points): from 32 s (4 steps) to 2.9 min (7 steps) on 16 vCPUs, summing to 13 min.", "r²SCAN+rVV10 single point with band energies, 3 runs (24 atoms, bands at 29 k-points): from 41 s (24 k-points) to 63 s (16 k-points) on 16 vCPUs (Intel Xeon), summing to 2.5 min.", "Together these used 4.2 vCPU-hours."]}}